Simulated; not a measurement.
{"formula": "Sn", "space_group": "P6_3/mmc", "property": "relaxed structure and formation energy", "method": {"name": "r²SCAN", "program": "dft", "known_error": "On elements in our tests, it missed measured volumes by 1.5% on average. Its competing phases and elements may have used any of our builds. Put on one zero, their energies agreed within 0.13 meV per atom in nine of ten, but about one magnetic run in fifty ended in another state."}, "notes": ["A learned potential took the relaxation's first steps, and DFT finished it. No distortion of lower symmetry was looked for, except any that an order of spins or orbitals brings, so the crystal may be unstable against one.", "The values with spin–orbit coupling rest on a further run, with no atom moved. All the others leave it out.", "The hull is built from a list of measured and predicted phases of these elements, in the same method. Most of those were relaxed by a learned potential and then loosely by DFT, which in a few left the potential's cell as it was.", "The states at the Fermi level are averaged over about 0.1 eV.", "A label such as Sn1 counts that element's sites, in the structure's order.", "The formation energy is relative to grey Sn.", "r²SCAN puts grey tin, the reference for Sn, about 0.1 eV per atom too far below white tin, the metal (against the real difference in Mehl et al., arXiv:2010.07168). So a metal's formation energy can be about 0.1 eV too high for each Sn atom, as our fit to measured intermetallics also finds, with a wide scatter. That changes its energy above the hull only where elemental Sn is a competing phase."], "values": {"formation_energy_eV_per_atom": 0.247, "energy_above_hull_meV_per_atom": 247, "cohesive_energy_eV_per_atom": 3.01, "band_gap_eV": 0.0, "states_at_fermi_level_per_eV_per_atom": 0.53, "unenhanced_sommerfeld_coefficient_mJ_per_K2_per_mol_of_atoms": 1.26, "density_g_per_cm3": 7.26, "volume_Å3_per_atom": 27.14, "magnetic_order": "none", "formation_energy_with_spin_orbit_eV_per_atom": 0.253, "band_gap_with_spin_orbit_eV": 0.0, "states_at_fermi_level_with_spin_orbit_per_eV_per_atom": 0.53, "dimensions_of_bonding": 3, "is_polar": false, "nearest_neighbours_Å": {"Sn–Sn": 3.37}, "neighbours": {"Sn1": "12 Sn (6 at 3.37 and 6 at 3.38 Å) [cuboctahedron]", "Sn2": "12 Sn (6 at 3.37 and 6 at 3.38 Å) [anticuboctahedron]"}}, "measured": ["Measured on Sn (phase not stated): Sommerfeld coefficient 1.78 mJ/(K²·mol of atoms) (extrapolated to 0 K).", "Measured on Sn (β (white), I41/amd): Sommerfeld coefficient 1.78 mJ/(K²·mol of atoms).", "Measured on Sn (I41/amd): Sommerfeld coefficient 1.84 mJ/(K²·mol of atoms) (low-temperature specific heat).", "Measured on Sn (α (gray tin), Fd-3m): band gap 0.0 eV (zero-gap).", "Measured on Sn (α): band gap 0.0 eV (300 K, direct).", "Measured on Sn (I41/amd): cohesive energy 3.12 eV per atom (sublimation energy).", "Measured on Sn (I41/amd): cohesive energy 3.13 eV per atom.", "Measured on Sn (white tin, I41/amd): density 7.3 g/cm³ (293 K).", "Measured on Sn (white tin, I41/amd): density 7.29 g/cm³ (288 K).", "Measured on Sn (gray, Fd-3m): formation enthalpy -0.5 kcal/mol, or -0.0217 eV/atom (298 K).", "Measured on Sn (grey, Fd-3m): formation enthalpy -0.0217 eV/atom (298 K, relative to white Sn).", "Measured on Sn (grey tin, Fd-3m): formation enthalpy -2.09 kJ/mol (298 K, relative to white tin).", "Measured on Sn (I41/amd): volume 27.06 Å³/atom (298 K, diffraction)."], "structure": {"cell": {"a": 3.367, "c": 11.06}, "sites": [["Sn", "2a", 0, 0, 0], ["Sn", "2c", "1/3", "2/3", 0.25]], "relaxed_in": "r²SCAN", "before_relaxation": {"source": "a calculated one from the Open Quantum Materials Database", "space_group": "P6_3/mmc", "cell": {"a": 3.399, "c": 11.083}, "sites": [["Sn", "2a", 0, 0, 0], ["Sn", "2c", "1/3", "2/3", 0.25]]}}, "notes_on_the_results": {"notes": ["Another structure of this formula, a measured one (COD 9008568) in space group Fd-3m, lies 247 meV per atom below the crystal. That structure has a formation energy of 0.000 eV per atom and 35.6 Å³ per atom, and is listed with 2 atoms in its primitive cell. On its own mesh of k-points, that structure's gap is zero in r²SCAN.", "No moments survive from a start with parallel spins."]}, "run_times": {"relaxation_and_ground_state": ["The learned potential PET-MAD, first guess at the structure, which DFT may not use (4 atoms): 13 s on 4 vCPUs (Intel Xeon).", "r²SCAN single point (4 atoms, 98 k-points, spin-polarised): 6 s on 4 vCPUs (AMD EPYC).", "r²SCAN relaxation (4 atoms, 484 k-points, 5 steps): 8 s on 4 vCPUs (AMD EPYC).", "r²SCAN relaxation (4 atoms, 2,400 k-points, 7 steps): 13 s on 16 vCPUs (Intel Xeon).", "r²SCAN single point with band energies (4 atoms, 576 k-points, bands at 180 k-points): 8 s on 4 vCPUs (AMD EPYC).", "r²SCAN single point with density of states (4 atoms, 1,734 k-points): 11 s on 4 vCPUs (AMD EPYC).", "r²SCAN+SOC single point with density of states (4 atoms, 1,734 k-points): 15 s on 16 vCPUs (Intel Xeon).", "Together these used 11 vCPU-minutes."]}}